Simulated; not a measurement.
{"formula": "Ba2Zn4Ga3Sn", "space_group": "P-4m2", "property": "relaxed structure and formation energy", "method": {"name": "r²SCAN", "program": "dft", "known_error": "On alloys and other crystals with few anions or none in our tests, it missed measured formation enthalpies by 0.05 eV per atom and volumes by 1.5% on average. Its competing phases and elements may have used any of our builds. Put on one zero, their energies agreed within 0.13 meV per atom in nine of ten, but about one magnetic run in fifty ended in another state."}, "notes": ["A learned potential took the relaxation's first steps, and DFT finished it. No distortion of lower symmetry was looked for, except any that an order of spins or orbitals brings, so the crystal may be unstable against one.", "The values with spin–orbit coupling rest on a further run, with no atom moved. All the others leave it out.", "The hull is built from a list of measured and predicted phases of these elements, in the same method. Most of those were relaxed by a learned potential and then loosely by DFT, which in a few left the potential's cell as it was.", "The states at the Fermi level are averaged over about 0.1 eV.", "A label such as Zn1 counts that element's sites, in the structure's order.", "Our list of phases has no other structure of this formula, so none was compared.", "r²SCAN puts grey tin, the reference for Sn, about 0.1 eV per atom too far below white tin, the metal (against the real difference in Mehl et al., arXiv:2010.07168). So a metal's formation energy can be about 0.1 eV too high for each Sn atom, as our fit to measured intermetallics also finds, with a wide scatter. That changes its energy above the hull only where elemental Sn is a competing phase."], "values": {"formation_energy_eV_per_atom": -0.39, "energy_above_hull_meV_per_atom": 63, "cohesive_energy_eV_per_atom": 2.56, "band_gap_eV": 0.0, "states_at_fermi_level_per_eV_per_atom": 0.41, "unenhanced_sommerfeld_coefficient_mJ_per_K2_per_mol_of_atoms": 0.97, "density_g_per_cm3": 6.3, "volume_Å3_per_atom": 22.78, "magnetic_order": "none", "formation_energy_with_spin_orbit_eV_per_atom": -0.391, "band_gap_with_spin_orbit_eV": 0.0, "states_at_fermi_level_with_spin_orbit_per_eV_per_atom": 0.41, "dimensions_of_bonding": 3, "is_polar": false, "nearest_neighbours_Å": {"Zn–Ga": 2.63, "Zn–Sn": 2.76, "Ba–Zn": 3.46}, "neighbours": {"Ba": "8 Zn (4 at 3.46 and 4 at 3.51 Å), 6 Ga (4 at 3.47 and 2 at 3.65 Å) and 2 Sn at 3.65 Å", "Zn1 and Zn2": "4 Ga at 2.64 Å, 4 Zn at 3.21 Å and 4 Ba at 3.51 Å", "Zn3": "3 Ga (1 at 2.63 and 2 at 2.76 Å), 2 Sn at 2.76 Å and 4 Ba at 3.46 Å", "Ga1": "4 Zn at 2.76 Å, 4 Sn at 3.21 Å and 4 Ba at 3.65 Å [distorted cuboctahedron]", "Ga2": "5 Zn (1 at 2.63 and 4 at 2.64 Å) and 4 Ba at 3.47 Å", "Sn": "4 Zn at 2.76 Å, 4 Ga at 3.21 Å and 4 Ba at 3.65 Å [distorted cuboctahedron]"}, "lowest_mixture_of_other_formulas": [{"formula": "BaGa4", "space_group": "I4/mmm", "share_of_atoms": 0.353, "formation_energy_eV_per_atom": -0.509, "structure_is_from": "the Materials Project"}, {"formula": "BaZn13", "space_group": "Fm-3c", "share_of_atoms": 0.329, "formation_energy_eV_per_atom": -0.216, "structure_is_from": "the Materials Project"}, {"formula": "BaZnSn", "space_group": "P6_3/mmc", "share_of_atoms": 0.282, "formation_energy_eV_per_atom": -0.636, "structure_is_from": "the Materials Project"}, {"formula": "Ba2Ga3Sn", "space_group": "Fmmm", "share_of_atoms": 0.035, "formation_energy_eV_per_atom": -0.649, "structure_is_from": "Alexandria"}], "energy_above_that_mixture_meV_per_atom": 63}, "structure": {"cell": {"a": 4.535, "c": 11.074}, "sites": [["Ba", "2g", 0, 0.5, 0.2422], ["Zn", "1a", 0, 0, 0], ["Zn", "1b", 0.5, 0.5, 0], ["Zn", "2g", 0, 0.5, 0.6415], ["Ga", "1c", 0.5, 0.5, 0.5], ["Ga", "2g", 0, 0.5, 0.8786], ["Sn", "1d", 0, 0, 0.5]], "relaxed_in": "r²SCAN", "before_relaxation": {"source": "a calculated one from the Alexandria database", "space_group": "P-4m2", "cell": {"a": 4.595, "c": 11.14}, "sites": [["Ba", "2g", 0, 0.5, 0.2419], ["Zn", "1a", 0, 0, 0], ["Zn", "1b", 0.5, 0.5, 0], ["Zn", "2g", 0, 0.5, 0.6419], ["Ga", "1c", 0.5, 0.5, 0.5], ["Ga", "2g", 0, 0.5, 0.8776], ["Sn", "1d", 0, 0, 0.5]]}}, "notes_on_the_results": {"notes": ["The formation energy is relative to bcc Ba, hcp Zn, α-Ga and grey Sn.", "No lower state came from starting with parallel or opposed spins."]}, "run_times": {"relaxation_and_ground_state": ["The learned potential PET-MAD, first guess at the structure, which DFT may not use (10 atoms): 11 s on 4 vCPUs (AMD EPYC).", "r²SCAN single point, 8 runs (10 atoms): from 12 s (144 k-points, light settings) to 29 s (144 k-points, spin-polarised, light settings) on 4 vCPUs (AMD EPYC), summing to 2.6 min.", "r²SCAN single point, 3 runs (20 atoms, 72 k-points, spin-polarised, light settings): 12 to 19 s each on 16 vCPUs (AMD EPYC), summing to 44 s.", "r²SCAN relaxation (10 atoms, 192 k-points, 5 steps): 11 s on 16 vCPUs (AMD EPYC).", "r²SCAN single point with band energies (10 atoms, 196 k-points, bands at 121 k-points): 17 s on 16 vCPUs (AMD EPYC).", "r²SCAN single point with density of states (10 atoms, 147 k-points, 1,176-point k-mesh for the density of states): 10 s on 16 vCPUs (AMD EPYC).", "r²SCAN+SOC single point with density of states (10 atoms, 147 k-points, 1,176-point k-mesh for the density of states): 44 s on 16 vCPUs (AMD EPYC).", "Together these used 45 vCPU-minutes."]}}